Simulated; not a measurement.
{"stack_from_the_bottom_up": "Mo(110) | about 10 Å of melt-quenched Ti2ON | Mo(110)", "subject": "The electrical resistance and the adhesion of a thin melt-quenched film between two conductors, as at the floor of a via in a chip's wiring.", "series": ["Conductors on both sides of about 10 Å of melt-quenched Ti2ON (what changes is the conductor)", "Liners between two crystals of Mo(110) (what changes is the liner, which is one sheet, a film of about 1 nm, or a few such films)"], "method": {"structure": "Plane-wave PAW r²SCAN in our DFT code, at 0 K, with a smooth cutoff centred on 540 eV and no spin–orbit coupling. The slab has 196 atoms and 84 Å², with vacuum beyond it and a dipole correction. Its crystals share one plane lattice, at which each bulk was relaxed along the normal. Each lead's outer planes keep that bulk's spacing, and the upper ones move as one block. The rest was relaxed with 10 k-points in the plane and 0.2 eV of Gaussian smearing, with spin. The samples were first relaxed without spin.", "search": "The film's atoms were placed at random and heated to 4250 K between frozen leads, at a chosen density, on the learned potential PET-MAD-XS. It was cooled at once or within up to 7 ps (with every mass set to 40 u), and then briefly warmed to 700 K with the leads and its thickness free. Of 45 such quenches, PET-MAD picked the lowest that kept both leads whole and were nowhere much ordered, or else the least ordered. r²SCAN relaxed 3, which can order one further, and its lowest is given. So they're small samples of a very fast quench, chosen against order, and neither the film's lowest form nor a deposited film.", "resistance": "Landauer transmission at zero bias between two semi-infinite perfect crystals, from plane-wave PAW DFT in our DFT code, in r²SCAN, PBEsol and LDA, all on one structure. The junction's potential comes from a slab of 316 atoms, with about 15 Å or more of each crystal, k-points that span 38 Å or more, a Gaussian smearing of 0.1 eV and no search for lower electronic states. Each crystal's potential comes from a bulk run of its own. The plane waves fade out smoothly around 540 eV in r²SCAN, 510 eV in PBEsol and 540 eV in LDA. The conductance per area, G, is averaged over the electrons' energies at 300 K, with the atoms at rest, and is summed over 62 inequivalent k-points in r²SCAN, on a fixed mesh of 12×10. With G₁ and G₂ the perfect crystals' ballistic conductances, the specific resistance is 1/G − (1/G₁ + 1/G₂)/2, a formula that takes the arriving electrons' directions to be randomised. G is both spins' sum, as if they mixed freely in the crystals. 1 fΩ m² is 10⁻¹⁵ Ω m².", "adhesion": "The stack is parted at the weakest rigid cut that was found, which may run through the film, along one of its faces or just inside a lead. The rigid work of separation leaves each half's atoms as they were. The potentials ranked 75 partings, and r²SCAN their best 2. The relaxed work is the same cut's, and is lowered by any energy that the quenched film frees by rearranging, so that cut or another may relax to much less. The whole film is also parted rigidly from each lead, which strips off any of its light atoms that have bonded to that lead, and can leave one with no neighbour. Each half keeps the stack's plane lattice, and for the relaxed work was shaken and relaxed by r²SCAN, with no search for reconstructions. The energies are single points with 22 k-points and 0.15 eV of smearing, extrapolated to none, each with a search for lower electronic states, which tries other magnetic orders in r²SCAN only. PBEsol and RPBE use r²SCAN's structures, scaled evenly to their own mean volume of the two leads."}, "checks_and_errors": {"resistance": "This method missed its lab check. On sharp joins of 27 pairs of elemental metals, the main method differed from the resistances measured in cold, mostly sputtered multilayers by a factor of 1.8 on average, with 16 too high, and several off by over threefold. A magnet counted by a quarter of the sum of its two spins' resistances. Without the 4 pairs that mix most in those samples the mean factor was 1.6. Where two pairs' measurements differ by over 75%, it ordered them rightly 83% of the time. Through a layer of h-BN it was many orders of magnitude under the one measurement, whose transferred sheet may not have been in clean contact. We found no usable measurement for a conducting liner, a residue or a compound's join. As a second code, SIESTA with TBtrans repeated 88 of our smaller junctions in PBEsol, on the same structures and by the same formula. Of those, 53 had a liner or residue, and 81 were drawn at random. It gave no result on 2 more. It hadn't finished 2 more. Our DFT code's whole resistance differed from SIESTA's by a median 1.9%, and by at most 17%.", "adhesion": "Works of adhesion missed our lab check, on 12 similar pairs, nearly all with Cu. Clean cells at 0 K differed from the measurements, most of which were made hot, by 99% of their size on average (10 too high).", "our_tests_of_these_stacks": "In 12 stacks without a quenched film, longer leads with refined k-points moved the resistance by under 4%, but by 9% through graphene, and in eight denser k-points moved the work by under 1%. The other samples show how much the arrangement matters. No wider repeat or slower quench was tried.", "limits": "Each sample is one small periodic patch, whose atoms are at rest. Semilocal functionals can make an oxide or a nitride conduct too well."}, "layers_in_r²SCAN": {"lower Mo": {"crystal": "bcc", "surface_cells": 12, "principal_strains_in_the_plane_percent": [0.0, 0.0], "strain_along_the_normal_percent": 0.0}, "Ti2ON": {"atoms": {"Ti": 38, "O": 19, "N": 19}, "atoms_per_nm2": 90.2, "range_of_their_heights_A": 9.61}, "upper Mo": {"crystal": "bcc", "surface_cells": 12, "principal_strains_in_the_plane_percent": [0.0, 0.0], "strain_along_the_normal_percent": 0.0, "least_angle_between_its_closest_rows_and_those_of_the_crystal_below_deg": 0}}, "resistance": {"by_method": {"r²SCAN": {"specific_resistance_fOhm_m2": 4.19, "conductance_per_fOhm_m2": 0.1977, "perfect_crystal's_ballistic_conductance_per_fOhm_m2": 1.16, "percent_of_channels_reflected": 82.9, "specific_resistance_by_spin_fOhm_m2": {"up": 8.24, "down": 8.54}, "change_in_the_resistance_on_every_other_k_point_percent": 0.3}, "PBEsol": {"specific_resistance_fOhm_m2": 3.77, "conductance_per_fOhm_m2": 0.2172, "perfect_crystal's_ballistic_conductance_per_fOhm_m2": 1.2, "percent_of_channels_reflected": 81.8, "specific_resistance_by_spin_fOhm_m2": {"up": 7.54, "down": 7.54}, "change_in_the_resistance_on_every_other_k_point_percent": -1.2}, "LDA": {"specific_resistance_fOhm_m2": 3.71, "conductance_per_fOhm_m2": 0.2207, "perfect_crystal's_ballistic_conductance_per_fOhm_m2": 1.21, "percent_of_channels_reflected": 81.8, "specific_resistance_by_spin_fOhm_m2": {"up": 7.4, "down": 7.4}, "change_in_the_resistance_on_every_other_k_point_percent": -1.4}}, "range_across_methods_as_percent_of_their_mean": 12.6, "what_it_adds_to_a_via_of_10_by_10_nm_in_r²SCAN_ohm": 41.9, "spin": "r²SCAN's resistance is with spin, and with moments of up to 0.5 μB at or near the film. Without spin the same structure has 4.09 fΩ m² (2% less). PBEsol and LDA lost those moments, which may be an artefact of r²SCAN, so the value without spin is the one to compare across methods.", "r²SCAN_without_spin": {"specific_resistance_fOhm_m2": 4.09, "conductance_per_fOhm_m2": 0.2018, "perfect_crystal's_ballistic_conductance_per_fOhm_m2": 1.16, "percent_of_channels_reflected": 82.6, "change_in_the_resistance_on_every_other_k_point_percent": -0.5}}, "adhesion": {"the weakest cut": {"rigid_work_of_separation_J_m2": {"r²SCAN": 4.35, "PBEsol": 4.58, "RPBE": 3.65}, "relaxed_work_of_separation_J_m2": {"r²SCAN": 3.74, "PBEsol": 3.95, "RPBE": 3.05}, "where": "The cut parts the whole film cleanly from the upper lead.", "work_functions_of_the_relaxed_faces_in_r²SCAN_eV": {"lower half": 3.9, "upper half": 4.54}}, "lower Mo | Ti2ON": {"rigid_work_of_parting_the_whole_film_from_that_lead_J_m2": {"r²SCAN": 4.52, "PBEsol": 4.8, "RPBE": 3.83}}, "Ti2ON | upper Mo": {"rigid_work_of_parting_the_whole_film_from_that_lead_J_m2": {"r²SCAN": 4.35, "PBEsol": 4.58, "RPBE": 3.65}}}, "other_samples": [{"r²SCAN_energy_over_the_given_form_J_m2": 0.709, "r²SCAN_specific_resistance_fOhm_m2": 5.23, "r²SCAN_rigid_work_of_separation_J_m2": 4.43, "r²SCAN_relaxed_work_of_separation_J_m2": 2.93, "notes": ["The film is disordered, apart from any layering.", "The cut leaves 11 Ti + 6 N + 3 O of the film below it and 27 Ti + 16 O + 13 N above.", "As the halves relaxed, 2 of the film's 76 atoms moved by over 0.5 Å, and the furthest went 1.8 Å."]}, {"r²SCAN_energy_over_the_given_form_J_m2": 0.72, "r²SCAN_specific_resistance_fOhm_m2": 4.32, "r²SCAN_rigid_work_of_separation_J_m2": 3.96, "r²SCAN_relaxed_work_of_separation_J_m2": 2.98, "notes": ["The film is disordered, apart from any layering.", "The cut parts the whole film cleanly from the lower lead.", "As the halves relaxed, 19 of the film's 76 atoms moved by over 0.5 Å, and the furthest went 2.3 Å."]}], "with_copper_for_comparison": {"Cu(111) | about 10 Å of melt-quenched Ti2ON | Cu(111)": {"specific_resistance_fOhm_m2": {"r²SCAN": 4.04, "PBEsol": 3.4, "LDA": 3.38}, "rigid_work_of_separation_J_m2": {"r²SCAN": 2.69, "PBEsol": 2.88, "RPBE": 2.09}, "notes": ["The cut parts the whole film cleanly from the lower lead.", "r²SCAN's resistance is with spin, and with moments of up to 0.7 μB at or near the film. Without spin the same structure has 3.58 fΩ m² (11% less). PBEsol and LDA lost those moments, which may be an artefact of r²SCAN, so the value without spin is the one to compare across methods."]}}, "bonds_and_charges_in_r²SCAN": {"Ti2ON": {"its_atoms": {"Ti": {"atoms": 38, "mean_bader_charge_e": 1.58, "mean_hirshfeld_moment_muB": 0.03}, "O": {"atoms": 19, "mean_bader_charge_e": -1.36, "mean_hirshfeld_moment_muB": 0.0}, "N": {"atoms": 19, "mean_bader_charge_e": -1.76, "mean_hirshfeld_moment_muB": 0.0}}, "their_neighbours": {"N-N": {"shortest_A": 2.62}, "N-O": {"shortest_A": 2.53}, "N-Ti": {"shortest_A": 1.95, "within_2.59_A": {"for_each_atom": 4.8, "mean_A": 2.09}}, "N-Mo": {"shortest_A": 2.04, "within_2.59_A": {"for_each_atom": 0.6, "mean_A": 2.15}}, "O-N": {"shortest_A": 2.53}, "O-O": {"shortest_A": 2.4}, "O-Ti": {"shortest_A": 1.87, "within_2.53_A": {"for_each_atom": 4.4, "mean_A": 2.09}}, "O-Mo": {"shortest_A": 2.05, "within_2.53_A": {"for_each_atom": 0.3, "mean_A": 2.14}}, "Ti-N": {"shortest_A": 1.95, "within_2.59_A": {"for_each_atom": 2.4, "mean_A": 2.09}}, "Ti-O": {"shortest_A": 1.87, "within_2.53_A": {"for_each_atom": 2.2, "mean_A": 2.09}}, "Ti-Ti": {"shortest_A": 2.62, "within_3.48_A": {"for_each_atom": 8.2, "mean_A": 3.03}}, "Ti-Mo": {"shortest_A": 2.55, "within_3.48_A": {"for_each_atom": 1.6, "mean_A": 3.0}}}, "the_leads'_atoms_that_it_touches_beyond_that_range": {"Mo": {"atoms": 24, "mean_bader_charge_e": -0.05, "mean_hirshfeld_moment_muB": 0.0}}}, "the leads' deeper relaxed planes": {"lower Mo": {"Mo": {"atoms": 24, "mean_bader_charge_e": 0.02, "mean_hirshfeld_moment_muB": 0.0}}, "upper Mo": {"Mo": {"atoms": 24, "mean_bader_charge_e": 0.01, "mean_hirshfeld_moment_muB": 0.0}}}, "net_bader_charge_e_per_nm2": {"lower Mo": 0.3, "Ti2ON": 1.0, "upper Mo": -1.3}}, "notes": ["The film is disordered, apart from any layering: in its most ordered slice of 16 heavy atoms, the strongest Bragg peak off the normal has 0.83 of a lattice's amplitude, against 0.69 for random places.", "Of its 19 O atoms, the lower lead bonds to 1 and the upper to 4.", "Of its 19 N atoms, the lower lead bonds to 3 and the upper to 1.", "As the halves relaxed, none of the film's 76 atoms moved by over 0.5 Å, and the furthest went 0.4 Å.", "In PBEsol and LDA: some or all of the moments that the run started with faded.", "The largest moment between the leads is 0.5 μB in r²SCAN, 0.0 μB in PBEsol and 0.0 μB in LDA.", "r²SCAN found moments of up to 0.5 μB in the stack, 1.3 μB in the lower half and 1.4 μB in the rigid lower half, counting the slab's far faces.", "PBEsol found moments of up to 0.6 μB in the lower half and 0.8 μB in the rigid lower half, counting the slab's far faces.", "RPBE found moments of up to 0.8 μB in the lower half and 1.1 μB in the rigid lower half, counting the slab's far faces."], "structure": {"about": "The relaxed slab. Its first 24 atoms and its next 24 are perfect crystal, which the lower and the upper lead continue.", "cell_A": [[8.9118, 0.0, 0.0], [-4.4559, 9.4524, 0.0], [0.0, 0.0, 44.0]], "atoms_A": [["Mo", 4.456, 3.151, 8.728], ["Mo", 6.684, 1.575, 8.728], ["Mo", 0.0, 0.0, 8.728], ["Mo", -2.228, 7.877, 8.728], ["Mo", 0.0, 6.302, 8.728], ["Mo", 2.228, 4.726, 8.728], ["Mo", 2.228, 1.575, 8.728], ["Mo", 4.456, 0.0, 8.728], ["Mo", 2.228, 7.877, 8.728], ["Mo", 4.456, 6.302, 8.728], ["Mo", -2.228, 4.726, 8.728], ["Mo", 0.0, 3.151, 8.728], ["Mo", 4.456, 1.575, 6.5], ["Mo", 6.684, 0.0, 6.5], ["Mo", 4.456, 7.877, 6.5], ["Mo", -2.228, 6.302, 6.5], ["Mo", 0.0, 4.726, 6.5], ["Mo", 2.228, 3.151, 6.5], ["Mo", 2.228, 0.0, 6.5], ["Mo", 0.0, 7.877, 6.5], ["Mo", 2.228, 6.302, 6.5], ["Mo", 4.456, 4.726, 6.5], ["Mo", 6.684, 3.151, 6.5], ["Mo", 0.0, 1.575, 6.5], ["Mo", 0.14, 7.4, 34.325], ["Mo", 2.368, 5.824, 34.325], ["Mo", 4.596, 4.249, 34.325], ["Mo", 6.824, 2.674, 34.325], ["Mo", 0.14, 1.098, 34.325], ["Mo", -2.087, 8.975, 34.325], ["Mo", -2.087, 5.824, 34.325], ["Mo", 0.14, 4.249, 34.325], ["Mo", 2.368, 2.674, 34.325], ["Mo", 4.596, 1.098, 34.325], ["Mo", 2.368, 8.975, 34.325], ["Mo", 4.596, 7.4, 34.325], ["Mo", 0.14, 8.975, 36.553], ["Mo", 2.368, 7.4, 36.553], ["Mo", 4.596, 5.824, 36.553], ["Mo", 6.824, 4.249, 36.553], ["Mo", 0.14, 2.674, 36.553], ["Mo", 2.368, 1.098, 36.553], ["Mo", -2.087, 7.4, 36.553], ["Mo", 0.14, 5.824, 36.553], ["Mo", 2.368, 4.249, 36.553], ["Mo", 4.596, 2.674, 36.553], ["Mo", 6.824, 1.098, 36.553], ["Mo", 4.596, 8.975, 36.553], ["Mo", 4.436, 7.883, 15.636], ["Mo", -2.142, 6.258, 15.511], ["Mo", 0.073, 4.752, 15.437], ["Mo", 2.253, 3.127, 15.439], ["Mo", 4.571, 1.535, 15.458], ["Mo", 6.801, 0.017, 15.36], ["Mo", 2.134, 6.351, 15.362], ["Mo", 4.336, 4.797, 15.412], ["Mo", 6.725, 3.245, 15.378], ["Mo", 0.03, 1.557, 15.244], ["Mo", -2.31, 9.384, 15.323], ["Mo", 0.045, 7.925, 15.448], ["Mo", 4.464, 6.325, 13.24], ["Mo", 6.67, 4.728, 13.197], ["Mo", 0.019, 3.156, 13.161], ["Mo", 2.291, 1.571, 13.176], ["Mo", 0.013, 9.438, 13.199], ["Mo", 2.262, 7.882, 13.198], ["Mo", 2.22, 4.717, 13.175], ["Mo", 4.454, 3.154, 13.194], ["Mo", 6.674, 1.578, 13.147], ["Mo", 0.013, -0.001, 13.156], ["Mo", -2.238, 7.86, 13.207], ["Mo", -0.023, 6.297, 13.172], ["Mo", 4.453, 4.728, 10.968], ["Mo", 6.684, 3.157, 10.957], ["Mo", 0.011, 1.58, 10.952], ["Mo", 2.236, 0.0, 10.958], ["Mo", 0.004, 7.875, 10.971], ["Mo", 2.236, 6.304, 10.97], ["Mo", 2.23, 3.154, 10.947], ["Mo", 4.458, 1.574, 10.942], ["Mo", 6.677, 0.002, 10.954], ["Mo", 4.457, 7.878, 10.954], ["Mo", -2.24, 6.302, 10.958], ["Mo", -0.005, 4.73, 10.957], ["Mo", 0.079, 2.7, 27.728], ["Mo", 2.3, 1.095, 27.773], ["Mo", 0.095, 9.062, 27.565], ["Mo", 2.305, 7.359, 27.555], ["Mo", 4.609, 5.815, 27.591], ["Mo", 6.869, 4.262, 27.655], ["Mo", 6.831, 1.138, 27.629], ["Mo", 4.584, 8.944, 27.659], ["Mo", -2.046, 7.362, 27.708], ["Mo", 0.174, 5.818, 27.685], ["Mo", 2.417, 4.129, 27.639], ["Mo", 4.691, 2.735, 27.639], ["Mo", 0.158, 4.261, 29.887], ["Mo", 2.373, 2.71, 29.91], ["Mo", 4.59, 1.086, 29.853], ["Mo", 2.352, 8.969, 29.825], ["Mo", 4.586, 7.39, 29.843], ["Mo", -2.091, 5.822, 29.871], ["Mo", 6.823, 2.675, 29.893], ["Mo", 0.129, 1.09, 29.888], ["Mo", -2.087, 8.959, 29.908], ["Mo", 0.163, 7.407, 29.852], ["Mo", 2.396, 5.84, 29.846], ["Mo", 4.612, 4.248, 29.861], ["Mo", 0.146, 5.834, 32.094], ["Mo", 2.38, 4.253, 32.098], ["Mo", 4.596, 2.675, 32.1], ["Mo", 6.822, 1.093, 32.091], ["Mo", 4.58, 8.97, 32.096], ["Mo", -2.09, 7.394, 32.092], ["Mo", 6.826, 4.244, 32.094], ["Mo", 0.142, 2.678, 32.102], ["Mo", 2.368, 1.092, 32.104], ["Mo", 0.149, 8.978, 32.091], ["Mo", 2.37, 7.397, 32.079], ["Mo", 4.597, 5.824, 32.096], ["Ti", 0.166, 2.812, 20.486], ["O", 4.409, 4.113, 21.63], ["Ti", 5.101, 6.159, 18.067], ["N", 3.456, 6.277, 16.924], ["Ti", 0.352, 7.336, 25.298], ["Ti", 3.364, 1.601, 25.514], ["O", 4.125, 1.593, 18.855], ["Ti", 2.448, 9.407, 25.258], ["O", 1.89, 5.997, 19.262], ["N", 8.519, 0.758, 20.994], ["Ti", 3.232, 0.76, 20.402], ["N", 5.002, 0.972, 21.482], ["N", 7.188, 2.966, 21.464], ["Ti", 1.455, 6.051, 22.923], ["Ti", 5.195, 0.243, 17.853], ["N", -0.808, 9.411, 16.699], ["Ti", 2.337, 1.253, 17.714], ["O", 5.954, 4.214, 23.967], ["O", 3.841, 9.068, 23.282], ["Ti", 0.443, 1.406, 25.397], ["Ti", -2.308, 8.551, 25.389], ["Ti", 6.806, 2.781, 25.369], ["Ti", 3.555, 8.213, 21.481], ["N", 4.236, 7.41, 19.655], ["O", -1.781, 5.719, 21.62], ["Ti", 3.513, 5.725, 20.54], ["Ti", 4.173, 0.287, 23.27], ["Ti", -1.368, 7.779, 17.934], ["N", -2.888, 7.19, 23.914], ["Ti", -4.251, 9.351, 19.258], ["N", 0.749, 7.97, 23.184], ["Ti", 2.61, 7.581, 18.291], ["Ti", 1.241, 0.193, 22.331], ["O", 6.13, 1.318, 23.993], ["Ti", -2.178, 5.757, 25.365], ["N", -2.307, 9.107, 19.07], ["N", -1.881, 6.046, 19.086], ["O", 2.365, 7.424, 25.383], ["O", 0.484, 1.694, 18.517], ["Ti", 6.157, 4.38, 20.263], ["Ti", 3.954, 4.196, 25.044], ["N", -0.303, 5.719, 24.181], ["N", 5.896, 4.704, 16.719], ["Ti", 5.309, 5.745, 22.639], ["Ti", 7.821, 1.506, 22.84], ["O", 2.614, 3.21, 17.583], ["Ti", 2.561, 3.557, 22.426], ["O", -0.266, 9.267, 25.365], ["O", 1.986, 1.986, 21.322], ["Ti", -1.183, 7.12, 22.954], ["Ti", 1.673, 4.819, 17.737], ["O", 3.809, 2.485, 23.735], ["O", 4.595, 5.894, 25.546], ["N", -1.474, 8.738, 21.75], ["N", 1.702, 2.667, 26.307], ["O", 0.303, 4.157, 18.968], ["O", 4.537, 8.901, 25.578], ["Ti", 7.63, 1.754, 17.545], ["N", 3.466, 6.488, 22.523], ["N", 2.276, 4.565, 24.083], ["Ti", 4.058, 7.353, 24.29], ["Ti", -1.321, 4.576, 17.844], ["Ti", 0.597, 8.379, 21.217], ["N", -0.287, 2.821, 24.158], ["Ti", -0.897, 4.225, 22.878], ["Ti", 0.661, 4.249, 25.259], ["O", 2.044, 0.707, 24.102], ["O", 7.051, 0.174, 18.658], ["Ti", 4.818, 3.183, 17.739], ["Ti", 5.442, 2.617, 22.545], ["O", 4.434, 4.618, 19.132], ["N", 0.791, 4.453, 21.695], ["Ti", -2.58, 7.429, 20.426], ["Ti", -0.037, 5.714, 20.279], ["N", 6.626, 2.971, 18.819], ["Ti", 6.617, 1.348, 20.328]]}, "run_times": ["r²SCAN relaxation of a bulk crystal, in our DFT code (1 atoms): 4 s on 8 vCPUs (AMD EPYC).", "r²SCAN relaxation of the bulk crystals on their common plane lattice, in our DFT code (1 atoms): 13 s on 8 vCPUs (AMD EPYC).", "melting and quenching of the film with the learned potentials PET-MAD-XS and PET-MAD (196 atoms): 1,564 s on 16 vCPUs (AMD EPYC).", "r²SCAN relaxation of the stack, in our DFT code, 6 runs (196 atoms): 59 to 104 s each on one H200.", "r²SCAN single point, in our DFT code, 30 runs (60 to 196 atoms): 42 to 511 s each on one H200.", "search for the weakest rigid cut with the learned potentials PET-MAD-XS and PET-MAD, 3 runs (196 atoms): 137 to 183 s each on 16 vCPUs (AMD EPYC).", "r²SCAN relaxation of one of the parted halves, in our DFT code, 10 runs (60 to 136 atoms): 10 to 79 s each on one H200.", "PBEsol relaxation of a bulk crystal, in our DFT code (1 atoms): 7 s on 8 vCPUs (AMD EPYC).", "PBEsol single point, in our DFT code, 7 runs (60 to 196 atoms): 22 to 59 s each on one H200.", "RPBE relaxation of a bulk crystal, in our DFT code (1 atoms): 6 s on 8 vCPUs (AMD EPYC).", "RPBE single point, in our DFT code, 7 runs (60 to 196 atoms): 21 to 126 s each on one H200.", "r²SCAN transmission in our DFT code, 3 runs (316 atoms): 457 to 507 s each on one H200.", "PBEsol transmission in our DFT code (316 atoms): 368 s on one H200.", "LDA transmission in our DFT code (316 atoms): 350 s on one H200.", "r²SCAN transmission in our DFT code (316 atoms): 209 s on one H100."]}